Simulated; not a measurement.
{"formula": "GdCrBr6", "space_group": "C2", "property": "refractive index and optical absorption", "method": {"name": "r²SCAN+U+rVV10 by independent particles, moved to HSE06's gap, without excitons, local fields, phonons or spin–orbit coupling", "program": "dft", "known_error": "We have no test on magnets, and in our tests on 54 other crystals with direct gaps over 1.2 eV, it missed the refractive index measured below the gap by 3% on average."}, "notes": ["The onsets share the error of HSE06's gap. In our tests on 44 magnetic insulators of 3d metals, HSE06 missed the measured gap, mostly an edge of absorption, by 0.7 eV on average, and was usually too wide.", "Coordinates of k are in the reciprocal axes of the conventional cell.", "The remaining notes are on the crystal's structure and ground state.", "In our tests on five chlorides and bromides, the gap in r²SCAN with a U was up to 1.5 eV too narrow.", "r²SCAN+U+rVV10 can choose the wrong magnetic order, or give one to a crystal that really has none."], "caution": "The crystal's structure or ground state is in some doubt; see the notes after the results.", "values": {"refractive_index_at_long_wavelengths": 2.0, "electronic_permittivity": 4.01, "refractive_index_at_589_nm": 2.09, "refractive_index_at_589_nm_by_polarisation": {"nearly perpendicular to the ab plane": 2.05, "at 4° from a": 2.1, "along b": 2.1}, "birefringence_at_long_wavelengths": 0.046, "birefringence_at_589_nm": 0.055, "abbe_number": 15, "onset_of_direct_absorption_at_1_per_μm_eV": 3.31, "onset_above_band_gap_eV": 0.28, "onset_of_direct_absorption_at_10_per_μm_eV": 3.47, "direct_absorption_at_589_nm_per_μm": 0, "efficiency_of_an_ideal_solar_cell_0.5_μm_thick_by_direct_absorption_percent": 2.0}, "structure": {"cell": {"a": 6.755, "b": 11.694, "c": 6.614, "beta": 109.77}, "sites": [["Gd", "2a", 0, 0, 0], ["Cr", "2a", 0, 0.3324, 0], ["Br", "4c", 0.2246, 0.3304, 0.763], ["Br", "4c", 0.231, 0.1824, 0.2461], ["Br", "4c", 0.2285, 0.4842, 0.2428]], "relaxed_in": "r²SCAN+U+rVV10 (U = 1 eV on Cr)", "starting_structure": "a calculated one from the Open Quantum Materials Database"}, "ground_state": {"method": "r²SCAN+U+rVV10", "program": "dft", "energy_above_hull_meV_per_atom": 38, "magnetic_order": "ferrimagnetic", "kind_of_order_is_decided_in_this_method": false}, "notes_on_the_results": {"notes": ["Every transition is moved up by 0.97 eV, which makes the least direct gap 3.26 eV, as in HSE06. The band gap in HSE06 is 3.03 eV, and without phonons nothing is absorbed between the two.", "The transition across r²SCAN+U+rVV10's least direct gap, at a point near k = (0.37, 0, −0.37), is forbidden or nearly so: its Kane energy 2|p|²/m is under 0.01 eV. The first transition at that point whose mean Kane energy is 1 eV or more lies 2.00 eV higher.", "The polarisations' onsets lie close together: their spread, from where one reaches 1 per μm to where all do, is 0.06 eV.", "Up to 10 eV, the mean ε₂, smoothed by 0.1 eV, has peaks of 2.1 at 3.6 eV, 4.5 at 5.9 eV, 3.5 at 7.8 eV and 3.9 at 8.8 eV.", "Sunlight (AM1.5G) offers 1.7 mA/cm² above the band gap of 3.03 eV, of which a film 500 nm thick on a mirror, with no reflection at its front, absorbs 0.8 by direct transitions. With only the radiative loss of a perfect absorber with that gap, a film's efficiency would be 2.0%.", "In a magnet one shift for all transitions is crude, and those within an ion's own shell, which colour many such crystals, are missing. Local fields would lower the index and the absorption most for light polarised perpendicular to its layers. In our tests on four layered semiconductors, that index less the one within the layers was 0.2 to 0.6 too high, so a large birefringence may be half the real one, and a small one many times too small or of the wrong sign. r²SCAN+U+rVV10 misplaces the f levels of Gd, so the transitions from or to them are unreliable.", "The remaining notes are on the crystal's structure and ground state.", "The magnetic order is undecided, since the lowest states are too close to rank with confidence.", "The gap depends on the order: in r²SCAN+U+rVV10 and on the same k-points, another state, with opposed spins and no net moment, has a gap that is 0.17 eV wider."]}, "run_times": {"this_property": ["HSE06 single point with band energies (8 atoms, 30 k-points, bands at 7 k-points, spin-polarised): 15 s on 16 vCPUs (AMD EPYC).", "r²SCAN+U+rVV10 single point with independent-particle optics (8 atoms, 192 k-points, 100 bands, k·p interpolation between the k-points, spin-polarised): 33 s on 16 vCPUs (AMD EPYC).", "r²SCAN+U+rVV10 single point with independent-particle optics (8 atoms, 192 k-points, 1 k-point for the optics, 33 empty bands, spin-polarised): 85 s on 16 vCPUs (Intel Xeon).", "Together these used 35 vCPU-minutes."]}}